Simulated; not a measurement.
{"formula": "Ca2Mg6Ge3", "space_group": "P-62m", "property": "orbital make-up of the electronic states", "method": {"name": "r²SCAN, with Löwdin's projections of the states", "program": "our DFT code", "known_error": "In our tests on 61 crystals, our DFT code and VASP agreed within 0.05 eV on a centre and 1 point on a share nine times in ten, but another choice of orbitals often changes a share by 10 to 60% of itself, and typically moves a centre by 0.1 eV, or by 0.3 for an early metal's d and 0.7 for a metal's p."}, "notes": ["Our DFT code projects the states on free atoms' orbitals, made orthogonal by Löwdin's method, and our own script averages over energy, so counts and shares are approximate.", "A shell's centre is the mean energy of the middle 80% of its filled states, over all its element's atoms, and its marks are the means around their 10% and 90% points. Its count includes its share of the bonds, so a formally empty shell has one too.", "Energies are from the Fermi level, and states are counted down to −17 eV. A shell may have gaps between its marks, so its centre is a mean and needn't be a level. Weight in a distant band can pull a mark far out, and the centre too.", "Densities of states are of both spins, and are converged to about 5%, except beside narrow peaks and in dips. Those at the Fermi level are averaged over about 0.1 eV, so beside a steep edge they take in its tail.", "The empty d shell of Ca is projected on for the shares, and not for the counts.", "The d shell of Ca is wide enough to take in part of the neighbours' states, so its weight at the Fermi level can be too high."], "caution": "Some of these results are doubtful; see the notes after them.", "structure": {"cell": {"a": 8.196, "c": 4.47}, "sites": [["Ca", "2c", "1/3", "2/3", 0], ["Mg", "3f", 0.208, 0, 0], ["Mg", "3g", 0.703, 0, 0.5], ["Ge", "3g", 0.3773, 0, 0.5]], "relaxed_in": "r²SCAN", "starting_structure": "a calculated one from the Open Quantum Materials Database"}, "values": {"filled_shells": {"Ge 4s": {"electrons_per_atom": 1.8, "centre_eV": -8.41, "lower_mark_eV": -9.1, "upper_mark_eV": -4.5}, "Ge 4p": {"electrons_per_atom": 4.4, "centre_eV": -2.18, "lower_mark_eV": -4.0, "upper_mark_eV": -0.8}}, "states_at_the_fermi_level_per_eV_per_atom": 0.28, "mean_states_per_eV_per_atom_in_ranges_from_the_fermi_level": {"−1.5 to 0 eV": 0.43, "−0.3 to 0 eV": 0.3, "0 to 0.3 eV": 0.29, "0 to 1.5 eV": 0.26}, "shares_at_the_fermi_level_percent": {"Ge 4p": 30, "Ca 3d": 24, "Ge 4s": 2, "the rest": 44}, "states_at_the_fermi_level_per_eV_per_atom_of_its_element": {"Ca 3d": 0.37, "Ge 4s": 0.016, "Ge 4p": 0.31}}, "ground_state": {"method": "r²SCAN", "program": "our DFT code", "energy_above_hull_meV_per_atom": 119, "magnetic_order": "none"}, "notes_on_the_results": {"notes": ["Within 1.5 eV of the Fermi level the density of states, per eV and atom and averaged over about 0.1 eV, is highest (0.65) at the lower end of that range. Within 1.5 eV of the Fermi level it is lowest (0.16) at +0.75 eV.", "The rest of the states lies in shells that aren't named, such as most elements' outer s, or in no orbital, as between the atoms. At the Fermi level it is so large that the named shells are a poor description. Most metals' empty p shells aren't projected on, so their neighbours' counts and shares take in part of that weight."]}, "run_times": {"this_property": ["Our DFT code, r²SCAN single point with density of states, 2 runs (11 atoms, 200 k-points, 1,500-point k-mesh for the density of states): 25 to 35 s each on 16 vCPUs (Intel Xeon).", "Of these, the runs added for the analysis of the shells (methods run: r²SCAN) used 6.7 vCPU-minutes.", "Of these, the runs added for the analysis of the Fermi level (methods run: r²SCAN) used 9.3 vCPU-minutes.", "A calculation may also rest on runs that weren't added for it."]}}